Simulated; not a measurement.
{"formula": "Sr3GaGe3", "space_group": "C2/m", "property": "orbital make-up of the electronic states", "method": {"name": "r²SCAN, with Löwdin's projections of the states", "program": "our DFT code", "known_error": "In our tests on 61 crystals, our DFT code and VASP agreed within 0.05 eV on a centre and 1 point on a share nine times in ten, but another choice of orbitals often changes a share by 10 to 60% of itself, and typically moves a centre by 0.1 eV, or by 0.3 for an early metal's d and 0.7 for a metal's p."}, "notes": ["Our DFT code projects the states on free atoms' orbitals, made orthogonal by Löwdin's method, and our own script averages over energy, so counts and shares are approximate.", "A shell's centre is the mean energy of the middle 80% of its filled states, over all its element's atoms, and its marks are the means around their 10% and 90% points. Its count includes its share of the bonds, so a formally empty shell has one too.", "Energies are from the Fermi level, and states are counted down to −17 eV. A shell may have gaps between its marks, so its centre is a mean and needn't be a level. Weight in a distant band can pull a mark far out, and the centre too.", "Densities of states are of both spins, and are converged to about 5%, except beside narrow peaks and in dips. Those at the Fermi level are averaged over about 0.1 eV, so beside a steep edge they take in its tail.", "The rest of the states lies in shells that aren't named, such as most elements' outer s, or in no orbital, as between the atoms. Most metals' empty p shells aren't projected on, so their neighbours' counts and shares take in part of that weight.", "The empty d shell of Sr is projected on for the shares, and not for the counts.", "The d shell of Sr is wide enough to take in part of the neighbours' states, so its weight at the Fermi level can be too high."], "values": {"filled_shells": {"Ga 4s": {"electrons_per_atom": 1.2, "centre_eV": -6.82, "lower_mark_eV": -10.3, "upper_mark_eV": -3.3}, "Ga 4p": {"electrons_per_atom": 2.3, "centre_eV": -3.62, "lower_mark_eV": -9.0, "upper_mark_eV": -1.1}, "Ge 4s": {"electrons_per_atom": 1.6, "centre_eV": -8.35, "lower_mark_eV": -10.3, "upper_mark_eV": -4.4}, "Ge 4p": {"electrons_per_atom": 3.5, "centre_eV": -2.3, "lower_mark_eV": -5.5, "upper_mark_eV": -0.8}}, "states_at_the_fermi_level_per_eV_per_atom": 0.23, "mean_states_per_eV_per_atom_in_ranges_from_the_fermi_level": {"−1.5 to 0 eV": 0.38, "−0.3 to 0 eV": 0.21, "0 to 0.3 eV": 0.29, "0 to 1.5 eV": 0.51}, "shares_at_the_fermi_level_percent": {"Sr 4d": 47, "Ge 4p": 30, "Ga 4p": 9, "Ge 4s": 4, "Ga 4s": 3, "the rest": 7}, "states_at_the_fermi_level_per_eV_per_atom_of_its_element": {"Sr 4d": 0.26, "Ga 4s": 0.055, "Ga 4p": 0.14, "Ge 4s": 0.021, "Ge 4p": 0.16}}, "structure": {"cell": {"a": 11.684, "b": 4.677, "c": 14.597, "beta": 109.62}, "sites": [["Sr", "4i", 0.0195, 0, 0.3843], ["Sr", "4i", 0.105, 0, 0.9231], ["Sr", "4i", 0.2311, 0, 0.2281], ["Ga", "4i", 0.2802, 0, 0.6067], ["Ge", "4i", 0.3332, 0, 0.4489], ["Ge", "4i", 0.4007, 0, 0.924], ["Ge", "4i", 0.4749, 0, 0.7719]], "relaxed_in": "r²SCAN", "starting_structure": "a calculated one from the Alexandria database"}, "ground_state": {"method": "r²SCAN", "program": "our DFT code", "energy_above_hull_meV_per_atom": 52, "magnetic_order": "none"}, "notes_on_the_results": {"notes": ["Within 1.5 eV of the Fermi level the density of states, per eV and atom and averaged over about 0.1 eV, is highest (0.78) at the lower end of that range. Within 1.5 eV of the Fermi level it is lowest (0.21) at −0.20 eV."]}, "run_times": {"this_property": ["Our DFT code, r²SCAN single point with density of states, 2 runs (14 atoms, 8×8×8 k-mesh, 15×15×15 k-mesh for the density of states): 11 to 20 min each on 16 vCPUs (AMD EPYC).", "Of these, the runs added for the analysis of the shells (methods run: r²SCAN) used 5.4 vCPU-hours.", "Of these, the runs added for the analysis of the Fermi level (methods run: r²SCAN) used 3.0 vCPU-hours.", "A calculation may also rest on runs that weren't added for it."]}}